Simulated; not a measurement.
{"molecule": "ReOCl3", "what": "The cross section and rate for the ionisation of trichlorooxorhenium by electrons, with its polarisability, in the gas", "formula": "Cl3ORe", "about": "Each species is calculated as one molecule in vacuum, in its lowest form found. Molecules are chosen to fill series, and some have never been made.", "series": ["The ions of MOCl3, in the gas", "The ions of ReOₙCl3, in the gas", "The ions of ReOClₙ, in the gas"], "method": {"structure": "The lowest form found of the neutral, a triplet, from starts that the learned potential OrbMol-v2 proposed. It was relaxed in ωB97X-D3(BJ), in PySCF.", "cross_section": "The binary-encounter-Bethe (BEB) model of Kim and Rudd (Phys. Rev. A 50, 3954), a formula with no fitted constant, on the binding and kinetic energies of Hartree–Fock orbitals from PySCF 2.15.1. Those are in def2-TZVP. The level with the largest share (90%) of the orbital that ωB97X-D3(BJ)'s ion lacks is moved to ωB97M-V's vertical ionisation energy, as is any that lies above that, and the others keep Hartree–Fock's energies, which are often too deep. The rates depend strongly on those levels, so they're rougher than the peak. It's the total over all the ions that a collision gives, but leaves out excitation followed by autoionisation. Orbitals of like energies are listed together. Atoms beyond Ne have that basis uncontracted, and SBKJC core potentials, after Huo and Kim (Chem. Phys. Lett. 319, 576). Ionisation from those cores is left out.", "on_G₀W₀'s_levels": "The same sum, on ωB97X-D3(BJ)'s orbitals in that basis, with their binding energies from PySCF's G₀W₀ (density-fitted, by analytic continuation), and with no level moved. Each estimates a band of the photoelectron spectrum, without spin–orbit coupling, though beyond about 20 eV a real band often breaks up into satellites. Levels that DFT puts deeper than 40 eV only keep DFT's energies, and are marked so. A level's make-up is Löwdin's, in the free atoms' orbitals. Each spin has levels of its own, which only roughly stand for the ion's multiplets.", "dipole_and_polarisability": "ωB97M-V without its VV10 term, in PySCF, with all electrons in x2c-TZVPPall and diffuse functions. The polarisability is the electronic part alone, from the dipole in small static fields."}, "checks_against_measurements": ["On 1 measured peak cross section of a transition metal's compound, BEB on Hartree–Fock's levels is off by 0.30 Å² (2.0%), but that is too few to judge. BEB on G₀W₀'s levels is off by 9.7%.", "The rates, and the cross sections away from the peak, aren't checked.", "On 23 measured first photoelectron bands of transition metals' compounds (mostly closed shells), G₀W₀ is off by a mean of 0.25 eV (2.6%) and at most 0.7 eV, which passes the limit of 5% that was set beforehand. Their deeper levels aren't checked.", "On 16 measured polarisabilities (of hydrides, halides, three metallocenes and OsO4), ωB97M-V is off by a mean of 0.31 Å³ (3.6%), which passes the limit of 6% that was set beforehand, as do its trends. It had no case like this one, so this counts as unchecked."], "vertical_ionisation_energy_eV": {"ωB97M-V": 9.25, "PBE0-D3(BJ)": 9.04, "r²SCAN-D4": 8.75, "B2GP-PLYP-D3(BJ)": 8.76, "CCSD(T)": 8.97}, "Hartree–Fock_orbitals_[binding_eV,kinetic_eV,electrons]": [[11.3, 45.2, 2, "moved to the ionisation energy"], [12.7, 24.3, 1], [13.3, 27.2, 4], [13.5, 24.6, 1], [14.1, 26.0, 4], [14.7, 30.6, 2], [15.1, 31.8, 2], [15.8, 24.4, 1], [16.1, 25.1, 1], [16.8, 37.5, 2], [16.9, 46.3, 2], [17.7, 61.3, 2], [18.1, 45.9, 2], [30.3, 15.9, 6], [35.9, 81.9, 2], [60.2, 54.0, 2], [62.3, 52.8, 1], [64.6, 53.1, 3], [104.1, 40.0, 1], [106.7, 39.5, 1], [562.0, 794.7, 2]], "BEB_cross_section_Å²": {"10 eV": 0.0936, "12 eV": 0.356, "15 eV": 1.24, "20 eV": 4.33, "30 eV": 8.91, "50 eV": 12.9, "70 eV": 13.8, "100 eV": 13.6, "200 eV": 11.0, "500 eV": 6.53, "1000 eV": 3.98}, "its_peak": {"eV": 78, "Å²": 13.9}, "BEB_rate_coefficient_for_Maxwellian_electrons_m³_per_s": {"kT = 2 eV": {"value": 2.4e-16, "with_the_methods'_highest_and_lowest_ionisation_energies": [2.4e-16, 3e-16]}, "kT = 3 eV": {"value": 2.1e-15, "with_the_methods'_highest_and_lowest_ionisation_energies": [2.1e-15, 2.4e-15]}, "kT = 5 eV": {"value": 1.5e-14, "with_the_methods'_highest_and_lowest_ionisation_energies": [1.5e-14, 1.6e-14]}, "kT = 10 eV": {"value": 8.7e-14, "with_the_methods'_highest_and_lowest_ionisation_energies": [8.7e-14, 9e-14]}}, "on_G₀W₀'s_levels": {"G₀W₀_levels_[binding_eV,kinetic_eV,electrons,make-up]": [[9.2, 47.8, 2, "45% Re 5d, 45% Cl 3p"], [11.8, 24.6, 1, "100% Cl 3p"], [12.3, 28.4, 4, "90% Cl 3p"], [12.4, 24.9, 1, "100% Cl 3p"], [13.0, 29.0, 4, "81% Cl 3p"], [13.4, 31.4, 2, "76% Cl 3p, 21% O 2p"], [13.8, 31.0, 2, "65% Cl 3p, 23% Re 5d"], [14.6, 24.4, 1, "80% Cl 3p"], [14.6, 33.0, 2, "51% Cl 3p, 46% Re 5d"], [14.9, 25.4, 1, "77% Cl 3p"], [15.1, 45.7, 2, "43% O 2p, 35% Re 5d"], [15.4, 60.5, 2, "55% O 2p, 26% Re 5d"], [15.5, 46.6, 2, "41% O 2p, 41% Re 5d"], [25.5, 16.1, 6, "91% Cl 3s"], [29.9, 83.2, 2, "80% O 2s"], [54.8, 53.8, 2, "99% Re 5p", "DFT's"], [56.6, 53.2, 4, "97% Re 5p", "DFT's"], [94.1, 40.3, 2, "98% Re 5s", "DFT's"], [525.4, 793.9, 2, "100% O 1s", "DFT's"]], "BEB_cross_section_Å²": {"10 eV": 0.0913, "12 eV": 0.355, "15 eV": 1.96, "20 eV": 5.9, "30 eV": 11.1, "50 eV": 15.3, "70 eV": 16.2, "100 eV": 15.8, "200 eV": 12.5, "500 eV": 7.37, "1000 eV": 4.47}, "its_peak": {"eV": 74, "Å²": 16.2}, "BEB_rate_coefficient_for_Maxwellian_electrons_m³_per_s": {"kT = 2 eV": 3.2e-16, "kT = 3 eV": 2.9e-15, "kT = 5 eV": 2e-14, "kT = 10 eV": 1.1e-13}, "agreement": "Its first level, at 9.24 eV, is 1% below ωB97M-V's vertical ionisation energy without its spin–orbit shift. Its peak is 17% above that on Hartree–Fock's levels, and its rate at kT = 3 eV is 37% above theirs."}, "in_ωB97M-V": {"dipole_moment_D": 0.06, "mean_polarisability_Å³": 12.7}, "atoms_in_ωB97X-D3(BJ)_Å": "Re 0.000 0.000 0.000; O 0.672 -1.296 -0.797; Cl 1.105 1.929 -0.263; Cl -0.142 -0.243 2.221; Cl -2.094 0.494 -0.620", "run_times": ["ωB97X-D3(BJ) relaxations of a neutral species, with its vibrations, and its single points in four functionals and with spin–orbit coupling, and its ions at that structure, its Hartree–Fock orbitals and its dipole in small fields, in PySCF (5 atoms): 1,027 s on 8 vCPUs (Intel Xeon).", "ωB97X-D3(BJ) single points of a neutral and its cation, with the neutral's Hartree–Fock orbitals and G0W0 levels, in PySCF (5 atoms): 128 s on 4 vCPUs (AMD EPYC)."]}